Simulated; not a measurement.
{"formula": "Tl2Cr2TiSe6", "space_group": "C2/m", "property": "band gap", "method": {"name": "HSE06, without phonons or spin–orbit coupling, but for the values that name the coupling", "program": "dft", "known_error": "In our tests on 44 magnetic insulators of 3d metals, HSE06 missed the measured gap, mostly an edge of absorption, by 0.7 eV on average, and was usually too wide."}, "notes": ["The least direct gap is taken within one spin.", "HSE06's band edges were sought on its k-mesh, at points where the ground state's bands lie at or near their edges, and where its own levels pointed to a narrower gap. So a place that symmetry doesn't fix is usually taken from those bands, and is only rough.", "HSE06 can open a false gap in a magnetic chalcogenide, pnictide or intermetallic compound of V, Cr, Fe, Co or Ni that is really a metal, or make a real gap far too wide: in one of our tests three times the measured one.", "That is with the moments along c, and is only an estimate, since a magnet's band edges may be other states in the two methods.", "Coordinates of k are in the reciprocal axes of the conventional cell.", "The remaining notes are on the crystal's structure and ground state.", "r²SCAN+rVV10 can choose the wrong magnetic order, or give one to a crystal that really has none."], "structure": {"cell": {"a": 6.355, "b": 11.03, "c": 7.966, "beta": 105.31}, "sites": [["Tl", "4g", 0, 0.1641, 0], ["Cr", "4h", 0, 0.3316, 0.5], ["Ti", "2c", 0, 0, 0.5], ["Se", "4i", 0.2774, 0, 0.3152], ["Se", "8j", 0.2306, 0.1665, 0.6857]], "relaxed_in": "r²SCAN+rVV10", "starting_structure": "a calculated one from the Alexandria database"}, "values": {"band_gap_eV": 0.82, "gap_type": "indirect", "valence_top_at": "zone-boundary point k = (0, 0, 0.5)", "conduction_bottom_at": "near k = (0.36, 0, −0.24)", "least_direct_gap_eV": 0.98, "least_direct_gap_at": "near k = (0, 0.28, 0.5)", "band_gap_with_spin_orbit_eV": 0.69}, "ground_state": {"method": "r²SCAN+rVV10", "program": "dft", "energy_above_hull_meV_per_atom": 11, "band_gap_eV": 0.46, "band_gap_with_spin_orbit_eV": 0.33, "magnetic_order": "ferromagnetic"}, "notes_on_the_results": {"notes": ["Both edges belong to the majority spin.", "The gap with spin–orbit coupling is HSE06's, less the 0.13 eV that the coupling takes from the gap in r²SCAN+rVV10 on this structure.", "The coupling changes the ground state's gap by at most a third, and on average narrows its direct gaps by under a third of the least one, so the bands are taken not to be inverted by it."]}, "run_times": {"this_property": ["HSE06 single point with band energies, 2 runs (11 atoms, 30 k-points, bands at 8 k-points, spin-polarised): 67 s to 2.1 min each on 16 vCPUs (Intel Xeon).", "PBEsol+U single point, 6 runs (11 atoms, 12 k-points, spin-polarised): 12 to 19 s each on 4 vCPUs (Intel Xeon), summing to 91 s.", "PBEsol+U search for the lowest filling of the orbitals (11 atoms, 12 k-points, spin-polarised, light settings): 15 s on 4 vCPUs (Intel Xeon).", "Together these used 58 vCPU-minutes."]}}